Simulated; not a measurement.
{"formula": "Sb3TeS6", "space_group": "P2_1/m", "property": "plasma frequency and Fermi velocity", "method": {"name": "r²SCAN+rVV10", "program": "The DFT code and BoltzTraP2 26.3.1", "known_error": "In our tests on 28 metals, its plasma frequencies missed the measured ones by 13% in the median and were mostly too high, most of all in the magnets Fe and FeSn, at 1.7 and 2.6 times the measured."}, "notes": ["BoltzTraP2 interpolated the bands from 2116 irreducible k-points. The sums over the Fermi surface are at 300 K, without spin–orbit coupling. The plasma frequency is Drude's, unscreened. All electrons are taken to have one mean free path λ, which isn't calculated. Correlations that make electrons heavier are left out."], "caution": "Some of these results are doubtful; see the notes after them.", "values": {"plasma_frequency_eV": 2.0, "rms_fermi_velocity_1e5_m_per_s": 9.98, "resistivity_times_mean_free_path_1e-16_ohm_m2": 124, "lowest_plasma_frequency_eV": 0.08, "highest_plasma_frequency_eV": 3.45, "resistivity_times_mean_free_path_along_best_axis_1e-16_ohm_m2": 41.9, "resistivity_times_mean_free_path_along_worst_axis_1e-16_ohm_m2": null}, "structure": {"cell": {"a": 12.329, "b": 4.098, "c": 11.532, "beta": 114.3}, "sites": [["Sb", "2e", 0.0634, 0.25, 0.3544], ["Sb", "2e", 0.4018, 0.25, 0.8579], ["Sb", "2e", 0.6397, 0.25, 0.5379], ["Te", "2e", 0.8431, 0.25, 0.016], ["S", "2e", 0.0443, 0.25, 0.8927], ["S", "2e", 0.2386, 0.25, 0.2982], ["S", "2e", 0.4353, 0.25, 0.0828], ["S", "2e", 0.4885, 0.25, 0.6277], ["S", "2e", 0.762, 0.25, 0.1745], ["S", "2e", 0.8737, 0.25, 0.4983]], "relaxed_in": "r²SCAN+rVV10", "starting_structure": "a calculated one from the Alexandria database"}, "ground_state": {"method": "r²SCAN+rVV10", "program": "dft", "energy_above_hull_meV_per_atom": 102, "magnetic_order": "none"}, "notes_on_the_results": {"notes": ["The plasma frequency is 3.45 eV along b, 0.35 along a and 0.08 normal to the ab plane, with a root mean square of 2.00.", "The resistivity times λ is 41.9 × 10⁻¹⁶ Ω m² along b, 3800 along a and 49000 normal to the ab plane, with a harmonic mean of 124. A product of over 999 isn't given as a value, since it is only rough, and the k-mesh's noise can make it far too low.", "A plasma frequency under 0.2 eV may be mostly the k-mesh's noise.", "Its free electrons move almost only along one direction. Such a metal often opens a gap by a Peierls distortion, which needs a larger cell or less symmetry than the relaxation allows."]}, "run_times": {"this_property": ["r²SCAN+rVV10 single point with band energies, 10 runs (20 atoms, 90 k-points): from 14 s (bands at 46 k-points) to 1.8 min (bands at 1,058 k-points) on 16 vCPUs (AMD EPYC), summing to 8.6 min.", "BoltzTraP2, band interpolation and Boltzmann transport, 5 runs (20 atoms, 4 bands): from 2 s (46 irreducible k-points) to 19 s (2,116 irreducible k-points) on 4 vCPUs (AMD EPYC), summing to 30 s.", "Together these used 2.3 vCPU-hours."]}}